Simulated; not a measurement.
{"material": "amorphous SiO₂/largely crystalline HfO₂ with an oxide layer of 50% Ga and 50% In", "family": "dipole layers between amorphous silica and largely crystalline hafnia", "design": {"dopant": "Ga", "codopant": "In", "share": 50}, "added_cations_1e14_per_cm2": {"Ga": 3.63, "In": 3.63}, "method": "Learned potentials made this structure. NEP89 quenched the two films, and PET-MAD relaxed them, and then, with every mass set to 25 u, melted the middle of the stack at 5000 K, held it at 3200 K for 4.5 ps, cooled it to 1400 K in 9 ps and then to 100 K, and relaxed it. r²SCAN at 500 eV (PAW, Γ point, dipole correction) then relaxed it for up to 12 steps, towards 0.12 eV/Å. Atoms tagged 0 stayed where the potentials put them, and those tagged 2 moved as one body. The undoped stacks' and crystalline oxides' values were calculated beforehand in the DFT code, with the same PAW files. A threshold shift is the vacuum step of a blank, which is the same stack with a layer of HfO₂, less this stack's.", "check_against_measurements": "This method missed its check: for six elements, differences between mean shifts were 0.32 V off, where 0.25 was allowed and predicting no change gives 0.44. That supports a large change's direction, and not its size. The other quantities are unchecked. No measured shift was compared for Ga. No measured shift was compared for In.", "limits": "There is no silicon channel, gate metal or fixed charge, and the layer was put at the interface by hand. The potentials have no explicit long-range electrostatics. PET-MAD's energies favour large dipoles more than r²SCAN's do, so it probably exaggerates differences between layers. The slab's free faces can set its gap. The melt's height is fixed by an assumed volume for each oxide, which the added thickness mostly repeats.", "note": "This is one small glass. Its step scatters from glass to glass by 0.6 to 1.2 V, depending on the layer, so only the mean of many is a prediction. A state's shares are as the DFT code divides it among the atoms, and another division would give other shares.", "zero_of_the_shifts": "The blank only adds HfO₂ to HfO₂, which should shift nothing, yet its vacuum step lies 0.26 ± 0.05 V from that of the stack with no layer, for an unknown cause. So the zero of these shifts is unsure by about that much, and those from the blank were mostly more negative than the measured ones. This layer's mean shift is negative from the blank and positive from the stack with no layer, so the calculation doesn't show which way it moves a threshold.", "threshold_shift_of_all_cells_V": {"mean": -0.091, "standard_error": 0.069, "cells": 128, "mean_from_the_stack_with_no_layer": 0.173}, "r2SCAN": {"vacuum_step_hafnia_less_silica_eV": -1.584, "slab_gap_eV": 3.333, "highest_filled_state_shares": {"O": 0.95, "Si": 0.0, "Hf": 0.04, "In": 0.0, "Ga": 0.0}, "lowest_empty_state_shares": {"O": 0.52, "Si": 0.03, "Hf": 0.08, "In": 0.28, "Ga": 0.09}, "threshold_shift_V": -0.192, "largest_force_left_eV_per_angstrom": 0.043, "dopants": {"Ga": {"effective_coordination_number": 4.26, "oxygen_bond_angstrom": 1.897, "share_of_its_oxygens_on_Si": 0.43, "share_of_its_oxygens_on_Hf": 0.64}, "In": {"effective_coordination_number": 5.26, "oxygen_bond_angstrom": 2.163, "share_of_its_oxygens_on_Si": 0.6, "share_of_its_oxygens_on_Hf": 0.65}}, "Si_O_Si_bridges": 40, "oxygens_on_one_Si": 16, "O_O_bonds": 0}, "structure_from_the_learned_potentials": {"cell_angstrom": [10.5, 10.5, 29.0], "elements": "O O Si O Si Si Si O O O O Si O O O O O O O Si O Si O Si O Si Si O O Si O Si O O O O O Si O O Si O Si Si O O Si O O O O Si Si O O O Si O Si O O O O O O O O Si O Si Si O O O O O Hf O O Hf Hf Hf O O Hf O O O O O Hf O O Hf Hf Hf Hf O O O O O Hf O Hf O O O Hf O O O O O O O Hf Hf Hf Hf Hf O Hf Hf O O O O O O Hf O O Hf O O O Hf O O Hf O O O O In Ga Ga O O O O Ga In O O O O In O O Ga In O", "tags": "10101110010010010110101010010010010000111011101000000100111001110110001011212111111121122221121212111121122121122222111111212111111121111221111111111111111111111111", "positions_angstrom": [[3.808, 1.416, 10.074], [4.858, 1.587, 7.638], [4.839, 6.672, 9.505], [4.294, 5.002, 6.717], [0.47, 3.833, 11.442], [4.563, 0.702, 11.364], [1.192, 8.784, 15.398], [9.667, 4.363, 6.121], [8.791, 8.791, 8.265], [0.467, 2.171, 11.389], [9.619, 6.216, 7.785], [8.195, 3.984, 6.742], [1.875, 4.636, 11.416], [8.882, 0.385, 5.17], [7.023, 5.058, 6.386], [10.002, 4.291, 10.246], [2.601, 3.229, 5.905], [3.419, 10.289, 12.119], [7.524, 3.339, 10.806], [2.325, 1.642, 6.006], [9.93, 6.777, 17.453], [7.65, 1.052, 6.016], [4.027, 5.653, 10.453], [9.894, 7.629, 8.521], [5.534, 8.684, 12.786], [5.708, 5.776, 6.974], [1.197, 8.036, 6.245], [9.063, 6.494, 12.506], [0.794, 8.129, 7.842], [0.125, 5.529, 6.691], [5.522, 7.762, 10.419], [8.999, 10.402, 8.27], [2.305, 1.253, 7.609], [2.653, 7.291, 12.036], [0.942, 1.291, 5.263], [7.701, 0.554, 7.568], [5.988, 5.991, 8.561], [3.509, 1.893, 8.516], [5.841, 10.325, 10.816], [7.805, 8.412, 11.292], [3.047, 5.751, 11.759], [0.524, 9.231, 5.393], [6.24, 8.831, 11.329], [3.832, 4.773, 14.645], [9.822, 5.876, 14.862], [8.339, 3.732, 8.339], [9.274, 5.221, 13.483], [3.242, 3.494, 8.525], [4.696, 9.592, 7.082], [5.389, 7.23, 6.312], [7.774, 2.646, 5.963], [4.857, 0.524, 6.381], [4.173, 8.086, 6.99], [7.958, 5.854, 10.216], [3.883, 7.493, 8.483], [3.593, 0.827, 5.397], [8.395, 4.296, 9.879], [2.355, 4.178, 15.029], [8.684, 7.056, 11.031], [1.544, 5.079, 7.351], [6.196, 0.616, 5.482], [0.258, 10.192, 11.811], [5.237, 1.653, 12.575], [9.978, 7.454, 10.131], [0.556, 6.672, 5.624], [9.23, 0.55, 9.778], [10.109, 9.052, 15.458], [10.387, 0.167, 5.75], [2.803, 8.039, 6.129], [2.924, 4.26, 7.12], [9.792, 0.847, 11.29], [10.269, 0.291, 7.36], [5.006, 2.659, 20.485], [8.421, 0.956, 21.012], [6.064, 4.452, 22.006], [5.347, 7.834, 17.309], [1.789, 6.199, 22.983], [5.022, 6.197, 20.486], [3.923, 2.253, 16.615], [1.525, 6.387, 19.353], [3.36, 7.64, 16.79], [5.016, 2.802, 18.279], [5.528, 10.466, 15.653], [8.446, 8.017, 21.037], [9.474, 0.95, 22.761], [7.92, 6.176, 19.399], [1.394, 1.174, 17.621], [6.062, 0.952, 22.014], [8.26, 2.7, 23.108], [3.118, 7.95, 22.945], [6.952, 6.205, 21.388], [8.707, 3.956, 16.99], [7.248, 6.07, 15.725], [1.789, 9.696, 22.987], [4.046, 7.973, 21.062], [6.952, 2.701, 21.389], [1.545, 2.792, 19.034], [8.258, 6.194, 23.103], [7.655, 8.996, 14.825], [2.339, 6.12, 17.598], [0.504, 7.993, 19.636], [0.404, 4.762, 19.432], [9.476, 4.45, 22.748], [2.593, 6.165, 21.06], [4.876, 1.748, 14.83], [3.114, 0.948, 22.934], [0.037, 2.692, 22.045], [8.048, 0.562, 17.033], [6.952, 9.702, 21.391], [8.439, 4.349, 21.044], [6.016, 4.256, 17.279], [8.257, 9.696, 23.114], [0.036, 6.198, 22.047], [0.036, 9.696, 22.056], [6.061, 7.952, 22.015], [0.749, 4.445, 23.821], [4.042, 4.428, 21.098], [4.0, 0.87, 21.117], [8.76, 7.462, 15.849], [8.896, 4.312, 18.927], [1.796, 2.177, 15.937], [8.671, 1.116, 12.474], [9.474, 7.95, 22.757], [9.014, 8.004, 19.036], [3.116, 4.452, 22.933], [3.068, 8.17, 18.991], [2.764, 1.022, 19.495], [2.504, 9.631, 21.095], [7.906, 8.343, 17.394], [5.529, 0.867, 18.342], [6.429, 9.862, 17.465], [4.992, 9.682, 20.579], [0.749, 0.95, 23.83], [8.7, 0.999, 18.94], [7.141, 2.109, 14.817], [2.961, 1.545, 14.293], [10.024, 2.45, 19.206], [1.788, 2.697, 22.981], [0.748, 7.945, 23.828], [10.108, 10.062, 18.874], [1.656, 9.861, 18.885], [3.419, 3.936, 19.035], [7.363, 2.781, 19.3], [2.456, 2.878, 21.114], [1.124, 3.608, 17.182], [0.904, 5.41, 16.181], [7.43, 3.989, 15.673], [5.846, 8.936, 14.569], [3.82, 5.289, 13.113], [1.971, 9.234, 16.829], [4.128, 8.319, 14.843], [5.102, 3.741, 14.661], [5.808, 6.053, 16.82], [1.547, 0.686, 13.019], [4.229, 5.9, 15.785], [1.695, 7.24, 15.386], [10.341, 4.174, 12.902], [7.461, 9.707, 19.374], [8.806, 0.505, 14.981], [0.258, 1.381, 14.815], [1.858, 9.402, 14.074], [3.34, 8.584, 13.114], [7.221, 2.618, 12.657], [7.93, 4.356, 13.815]]}, "structure_after_r2SCAN": {"cell_angstrom": [10.5, 10.5, 29.0], "elements": "O O Si O Si Si Si O O O O Si O O O O O O O Si O Si O Si O Si Si O O Si O Si O O O O O Si O O Si O Si Si O O Si O O O O Si Si O O O Si O Si O O O O O O O O Si O Si Si O O O O O Hf O O Hf Hf Hf O O Hf O O O O O Hf O O Hf Hf Hf Hf O O O O O Hf O Hf O O O Hf O O O O O O O Hf Hf Hf Hf Hf O Hf Hf O O O O O O Hf O O Hf O O O Hf O O Hf O O O O In Ga Ga O O O O Ga In O O O O In O O Ga In O", "tags": "10101110010010010110101010010010010000111011101000000100111001110110001011212111111121122221121212111121122121122222111111212111111121111221111111111111111111111111", "positions_angstrom": [[3.794, 1.391, 10.045], [4.858, 1.587, 7.638], [4.803, 6.606, 9.475], [4.294, 5.002, 6.717], [0.505, 3.693, 11.343], [4.588, 0.562, 11.219], [1.245, 8.557, 15.156], [9.667, 4.363, 6.121], [8.791, 8.791, 8.265], [0.46, 2.037, 11.293], [9.619, 6.216, 7.785], [8.195, 3.984, 6.742], [1.932, 4.436, 11.361], [8.882, 0.385, 5.17], [7.023, 5.058, 6.386], [10.07, 4.235, 10.161], [2.601, 3.229, 5.905], [3.434, 10.111, 11.895], [7.64, 3.21, 10.765], [2.325, 1.642, 6.006], [10.006, 6.601, 17.254], [7.65, 1.052, 6.016], [3.994, 5.504, 10.308], [9.894, 7.629, 8.521], [5.548, 8.748, 12.665], [5.708, 5.776, 6.974], [1.197, 8.036, 6.245], [9.06, 6.417, 12.484], [0.794, 8.129, 7.842], [0.125, 5.529, 6.691], [5.479, 7.595, 10.494], [8.999, 10.402, 8.27], [2.305, 1.253, 7.609], [2.655, 7.122, 11.909], [0.942, 1.291, 5.263], [7.701, 0.554, 7.568], [5.988, 5.991, 8.561], [3.509, 1.893, 8.516], [5.84, 10.206, 10.578], [7.81, 8.343, 11.214], [3.071, 5.588, 11.646], [0.524, 9.231, 5.393], [6.252, 8.764, 11.209], [3.916, 4.588, 14.459], [9.852, 5.654, 14.74], [8.339, 3.732, 8.339], [9.268, 5.066, 13.357], [3.242, 3.494, 8.525], [4.696, 9.592, 7.082], [5.389, 7.23, 6.312], [7.774, 2.646, 5.963], [4.857, 0.524, 6.381], [4.173, 8.086, 6.99], [7.978, 5.769, 10.222], [3.883, 7.493, 8.483], [3.593, 0.827, 5.397], [8.45, 4.236, 9.866], [2.44, 3.977, 14.803], [8.699, 6.988, 11.006], [1.544, 5.079, 7.351], [6.196, 0.616, 5.482], [0.258, 10.036, 11.674], [5.295, 1.458, 12.431], [9.991, 7.405, 10.122], [0.556, 6.672, 5.624], [9.179, 0.531, 9.763], [10.165, 8.835, 15.193], [10.387, 0.167, 5.75], [2.803, 8.039, 6.129], [2.924, 4.26, 7.12], [9.804, 0.73, 11.244], [10.269, 0.291, 7.36], [5.045, 2.43, 20.236], [8.463, 0.736, 20.739], [6.102, 4.219, 21.727], [5.407, 7.655, 17.095], [1.827, 5.966, 22.704], [5.068, 5.967, 20.196], [3.989, 2.04, 16.407], [1.547, 6.175, 19.097], [3.409, 7.422, 16.573], [5.089, 2.581, 18.06], [5.553, 10.264, 15.474], [8.475, 7.779, 20.77], [9.512, 0.717, 22.482], [7.947, 5.95, 19.13], [1.453, 0.943, 17.366], [6.1, 0.719, 21.734], [8.298, 2.467, 22.828], [3.156, 7.717, 22.665], [6.99, 5.971, 21.109], [8.774, 3.751, 16.744], [7.288, 5.896, 15.522], [1.827, 9.463, 22.707], [4.09, 7.738, 20.785], [6.99, 2.468, 21.109], [1.599, 2.559, 18.781], [8.296, 5.961, 22.824], [7.688, 8.794, 14.638], [2.379, 5.899, 17.361], [0.558, 7.793, 19.433], [0.446, 4.547, 19.182], [9.514, 4.217, 22.469], [2.635, 5.938, 20.789], [4.944, 1.548, 14.648], [3.152, 0.715, 22.655], [0.075, 2.459, 21.765], [8.119, 0.335, 16.78], [6.99, 9.469, 21.112], [8.474, 4.122, 20.771], [6.079, 4.06, 17.062], [8.295, 9.463, 22.835], [0.074, 5.964, 21.768], [0.074, 9.463, 21.777], [6.099, 7.719, 21.736], [0.787, 4.212, 23.542], [4.077, 4.205, 20.825], [4.052, 0.629, 20.847], [8.808, 7.275, 15.626], [8.953, 4.103, 18.672], [1.871, 1.961, 15.708], [8.695, 0.944, 12.454], [9.512, 7.717, 22.477], [9.083, 7.802, 18.794], [3.154, 4.219, 22.654], [3.122, 7.946, 18.739], [2.839, 0.797, 19.218], [2.553, 9.41, 20.822], [7.962, 8.127, 17.171], [5.608, 0.651, 18.122], [6.491, 9.642, 17.234], [5.04, 9.443, 20.298], [0.786, 0.717, 23.551], [8.762, 0.788, 18.672], [7.163, 1.931, 14.676], [3.045, 1.366, 14.064], [10.077, 2.236, 18.943], [1.826, 2.464, 22.702], [0.786, 7.711, 23.549], [10.168, 9.851, 18.611], [1.707, 9.64, 18.634], [3.477, 3.714, 18.781], [7.401, 2.558, 19.028], [2.487, 2.648, 20.841], [1.185, 3.382, 16.94], [0.974, 5.187, 15.954], [7.434, 3.8, 15.495], [5.882, 8.733, 14.435], [3.933, 5.164, 12.952], [2.003, 8.996, 16.596], [4.178, 8.09, 14.651], [5.174, 3.55, 14.46], [5.883, 5.874, 16.645], [1.62, 0.496, 12.822], [4.298, 5.691, 15.623], [1.751, 7.016, 15.137], [10.339, 4.034, 12.777], [7.527, 9.494, 19.122], [8.879, 0.304, 14.736], [0.337, 1.168, 14.597], [1.934, 9.217, 13.868], [3.411, 8.423, 12.927], [7.23, 2.465, 12.561], [7.924, 4.207, 13.649]]}, "run_times": ["melt and quench of 2 cells with the learned potential PET-MAD, 64 runs (164 atoms): 2,065 to 4,685 s each on 4 vCPUs (AMD EPYC, Intel Xeon).", "r²SCAN relaxation, 128 runs (164 atoms): 97 to 764 s each on 16 vCPUs (AMD EPYC, Intel Xeon).", "HSE06 single point, 4 runs (164 atoms): 404 to 773 s each on 16 vCPUs (AMD EPYC, Intel Xeon)."]}